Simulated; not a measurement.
{"formula": "MgWO4", "space_group": "P2/c", "property": "the gap, split-off energies, and Rashba and valley splittings of an insulator", "method": {"name": "a study of the band edges with spin–orbit coupling, starting from the crystal as relaxed in r²SCAN", "program": "dft", "settings": {"functional": "r2SCAN"}, "run_in": "r²SCAN with spin–orbit coupling", "as_run": ["The DFT code calculated the crystal again in r²SCAN with spin–orbit coupling, self-consistently and with no atom moved."], "in_general": "The DFT code finds the band edges self-consistently with spin–orbit coupling, on the ground state's structure. A Rashba or other linear coefficient is half the slope at which the spins' branches part, from where time reversal joins them. In r²SCAN, split-off energies lie typically 5% under the measurements in Carrier and Wei (arXiv:cond-mat/0403409). One giant Rashba splitting matches Sakano's photoemission (arXiv:1205.3005). The gaps are too narrow. The DFT code gives the levels and spins. Our own scripts take their differences and slopes, and take the crystal field out of a split-off energy by Hopfield's model."}, "notes": ["The DFT code calculated the crystal again in r²SCAN with spin–orbit coupling, self-consistently and with no atom moved.", "The crystal has an inversion, which with time reversal keeps every level twofold, so no band's spins are split."], "values": {"band_gap_with_spin–orbit_coupling_in_r²SCAN_in_eV": 3.78, "split-off_energy_of_the_valence_edge_in_r²SCAN_in_eV": null, "spin_splitting_at_the_valence_edge_in_r²SCAN_in_meV": 0, "linear_coefficient_of_the_valence_edge's_spin_splitting_in_r²SCAN_in_eV_Å": 0, "share_of_Rashba's_pattern_in_the_valence_edge's_spins_in_r²SCAN_in_%": 0, "share_of_the_valence_edge's_spins_on_one_axis_in_r²SCAN_in_%": null, "overall_share_of_the_valence_edge's_spins_on_one_axis_in_r²SCAN_in_%": null, "split-off_energy_of_the_conduction_edge_in_r²SCAN_in_eV": null, "spin_splitting_at_the_conduction_edge_in_r²SCAN_in_meV": 0, "linear_coefficient_of_the_conduction_edge's_spin_splitting_in_r²SCAN_in_eV_Å": 0, "share_of_Rashba's_pattern_in_the_conduction_edge's_spins_in_r²SCAN_in_%": 0, "share_of_the_conduction_edge's_spins_on_one_axis_in_r²SCAN_in_%": null, "overall_share_of_the_conduction_edge's_spins_on_one_axis_in_r²SCAN_in_%": null, "valley_splitting_of_the_valence_edge_in_r²SCAN_in_meV": 0}, "structure": {"cell": {"a": 4.685, "b": 5.687, "c": 4.923, "beta": 90.5}, "sites": [["Mg", "2e", 0, 0.1712, 0.25], ["W", "2f", 0.5, 0.6827, 0.25], ["O", "4g", 0.243, 0.1229, 0.5995], ["O", "4g", 0.284, 0.3925, 0.0634]], "relaxed_in": "r²SCAN", "starting_structure": "a measured one from the Crystallography Open Database"}, "notes_on_the_results": {"notes": ["Band gap with the coupling: 3.78 eV, indirect, from the zone-boundary point k = (0.5, 0, 0) to the zone-boundary point k = (0, 0.5, 0), against 3.80 eV without it. At the conduction edge's k-point the direct gap is only 82 meV wider. Here k is in the reciprocal axes of the conventional cell.", "Without the coupling, neither edge is a threefold level that lies clear of the other bands, so no split-off energy is given."]}, "run_times": {"this_calculation": ["r²SCAN+SOC single point with band energies (12 atoms, 72 k-points, with a search for the band edges over many further k-points): 91 s on 16 vCPUs (Intel Xeon)."]}}